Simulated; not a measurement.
{"formula": "Pb3(AsO4)2", "space_group": "R-3m", "property": "band gap under pressure", "method": {"name": "r²SCAN, from cells of slightly less and more volume with the shape and atoms relaxed, at 0 K", "program": "dft", "known_error": "In our tests of r²SCAN on nine mostly stiff crystals without moments, the gap's dE/d ln V was on average 1.0 eV from the measured one and its dE/dP 7 meV per GPa, though a soft crystal's error per GPa can be many times that."}, "notes": ["The slopes leave out spin–orbit coupling, which can change them.", "The remaining notes are on the crystal's structure and ground state.", "The gap in r²SCAN is typically 20 to 30% too narrow, by our tests.", "With spin–orbit coupling a gap in r²SCAN is usually too narrow, so it needn't be nearer the real one than the gap without."], "caution": "Some of these results are doubtful; see the notes after them.", "structure": {"cell": {"a": 5.658, "c": 20.4}, "sites": [["Pb", "3a", 0, 0, 0], ["Pb", "6c", 0, 0, 0.2069], ["As", "6c", 0, 0, 0.4044], ["O", "6c", 0, 0, 0.3219], ["O", "18h", 0.1703, 0.8297, 0.0989]], "relaxed_in": "r²SCAN", "starting_structure": "a calculated one from the Materials Cloud three-dimensional crystals database, as copied in the data set Massive Atomic Diversity"}, "values": {"gap_slope_with_pressure_meV_per_GPa": 35.5, "gap_slope_with_log_volume_eV": -2.78, "least_direct_gap_slope_with_log_volume_eV": -2.83, "hydrostatic_bulk_modulus_GPa": 78.2}, "ground_state": {"method": "r²SCAN", "program": "dft", "energy_above_hull_meV_per_atom": 22, "band_gap_eV": 3.52, "band_gap_with_spin_orbit_eV": 3.13, "magnetic_order": "none"}, "notes_on_the_results": {"notes": ["With 2% less and more volume (steps of 0.02 in ln V), and the shape and atoms relaxed, the pressure changes by +1.69 and −1.44 GPa, which is a bulk modulus of 78.2 GPa. Each 1% of volume changes a by 0.38% and c by 0.25%.", "The r²SCAN gap changes by +56 meV when squeezed and by −55 meV when stretched, so dE/d ln V is −2.78 eV and dE/dP is 35.5 meV per GPa.", "The least direct gap changes by +57 meV when squeezed and by −56 meV when stretched, so its dE/d ln V is −2.83 eV and its dE/dP is 36.1 meV per GPa.", "Its elastic constants didn't settle whether the structure is mechanically stable, and these results are for it with its symmetry kept.", "The remaining notes are on the crystal's structure and ground state.", "The crystal lies 22 meV per atom above another structure of this formula, a measured one (COD 8103732) in space group P2_1/c."]}, "run_times": {"this_property": ["r²SCAN relaxation in a fixed cell, 7 runs (13 atoms, 245 k-points): from 6 s (1 step) to 15 s (6 steps) on 16 vCPUs (AMD EPYC), summing to 72 s.", "r²SCAN single point with band energies, 3 runs (13 atoms, 4×4×4 k-mesh, bands at 30 k-points): 9 to 13 s each on 4 vCPUs, summing to 32 s.", "Together these used 21 vCPU-minutes."]}}